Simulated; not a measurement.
{"formula": "BN", "space_group": "P6_3/mmc", "property": "point defect", "of": {"defect": "interstitial B"}, "method": {"name": "HSE06 supercell at one k-point, with the atoms relaxed from where r²SCAN+rVV10 left them after a search in PBEsol, and corrected for its size, with r²SCAN+rVV10's changes of energy in a larger supercell of 200 atoms", "program": "VASP 6.6.1, with our DFT code for the band gap and the permittivities, and pydefect 0.10.1 for the correction", "known_error": "This sort of defect wasn't checked systematically, but donors' levels deeper than 0.1 eV were 0.3 eV from measured ones on average, and anion vacancies' 0.5 eV; those tests had no larger supercell and no relaxation in the hybrid."}, "notes": ["Charges from +3 to −3 were calculated, in a supercell of 96 atoms whose images lie 9.9 Å apart. There, at one mean-value k-point, away from Γ, VASP relaxed ten defect structures with PBEsol, and then, with r²SCAN+rVV10, the best at each charge that the defect held. A relaxation stops, often at its first step in the second functional, once it is predicted to gain under 4 meV more in the first or 8 meV in the second, and that gain is counted. One that runs out of steps may have up to 50 meV left. The size correction (after Kumagai and Oba) uses a static permittivity of 3.2 to 6.3 by axis.", "Each charge's spin was chosen in PBEsol, at a k-point that splits degenerate levels, so a higher one may be the true one. Only the nearest neighbours are listed, so longer bonds may be left out.", "The remaining notes are on the crystal's structure and ground state.", "The gap in r²SCAN+rVV10 is typically 20 to 30% too narrow, by our tests."], "caution": "Some of these results are doubtful; see the notes after them.", "values": {"host_band_gap_eV": 5.52, "stable_charges": null, "transition_levels": [{"charges": "+3/0", "above_valence_band_eV": null, "below_conduction_band_eV": null}, {"charges": "0/-2", "above_valence_band_eV": null, "below_conduction_band_eV": null}]}, "structure": {"cell": {"a": 2.501, "c": 6.526}, "sites": [["B", "2c", "1/3", "2/3", 0.25], ["N", "2d", "1/3", "2/3", 0.75]], "relaxed_in": "r²SCAN+rVV10", "starting_structure": "a measured one from the Crystallography Open Database"}, "ground_state": {"method": "r²SCAN+rVV10", "program": "our DFT code", "energy_above_hull_meV_per_atom": 0, "magnetic_order": "none"}, "notes_on_the_results": {"notes": ["VASP then relaxed the perfect cell and seven of the defect's structures in HSE06, on the same lattice but without dispersion forces. The perfect cell's atoms hardly moved. The valence-band top is the perfect cell's highest level, moved by r²SCAN's step from its k-point to the true top, and the gap of 5.5 eV is HSE06's by our DFT code.", "The study in r²SCAN has these doubts. The closed shell at a charge of +1 came out unstable beside a stable open one, from whose structure it wasn't started. So a lower form or spin of it may have been missed, and its energy and levels aren't settled. The hybrid started only from its structures, so a level beside a charge of +1 isn't settled here either.", "At a charge of −1 it was run only without spin, between two states that have spin. So a lower state there may have been missed, and the level that skips it isn't settled.", "With r²SCAN+rVV10, VASP also relaxed the states that are stable or nearly so in a larger supercell, of 200 atoms whose images lie 12.5 Å apart, and corrected them likewise. That changed their energies by −0.34 eV at +3, +0.01 eV at +2, −0.04 eV at +1, +0.01 eV at 0, −0.33 eV at −1 and −0.15 eV at −2. HSE06 wasn't run in that cell, and its energies at those charges are given the same changes.", "As the Fermi level rises through the gap, the defect's charge seems to go from +3 to 0, then −2. (+3/0) isn't settled, and came out 2.06 eV above the valence-band top and 3.46 eV below the conduction-band bottom. It takes more than one electron at once (negative U), and there the charge +2 lies 0.16 eV higher and +1 lies 0.39 eV higher. (0/−2) isn't settled, and came out 4.07 eV above the valence-band top and 1.45 eV below the conduction-band bottom. It takes more than one electron at once, but there the charge −1 lies 0.04 eV higher, so near that a negative U isn't shown.", "Counting from the valence-band top, the study from r²SCAN+rVV10's energies, in the same gap, has (+3/0) at 1.98 eV; (0/−2) at 4.09 eV. Not all of that study's levels are settled.", "At a charge of +3, it has 4 N at 1.58 to 1.62 Å and 1 B at 1.79 Å, and one B atom has moved 0.9 Å away from it. At a charge of 0, with one unpaired electron and 63% of the atoms' spin on two B, it has 1 N at 1.49 Å and 2 B at 1.74 to 1.79 Å. At a charge of −2, with one unpaired electron and 61% of the atoms' spin on two B, it has 3 B at 1.62 to 1.91 Å and 1 N at 1.63 Å.", "At a charge of −1 it can rearrange, but the best such structure that was found misses being stable by 0.04 eV where it comes nearest: it has 2 B at 1.72 Å.", "The defect's own relaxation in HSE06 gained 0.01 eV at +3, 0.01 eV at +2, 0.01 eV at +1, 0.01 eV at 0, 0.02 eV at −1, 0.08 eV at −2 and 0.03 eV at −3.", "The following capture's numbers are only for information, and aren't settled, since one of its two states isn't counted as stable. At a charge of +3 the defect can capture an electron from the conduction-band bottom, which frees 3.29 eV. The atoms then rearrange, by 9.5 amu^½ Å in mass-weighted distance, and give 1.37 eV to phonons, so the emission peaks at 1.92 eV. Of that relaxation, 0.19 eV is the correction for the cell's size, mostly for the ions' polarisation beyond it. The motion and its forces are only those within the cell. An atom moves by 1.5 Å or more, so that distance is too long if a like site lies nearer. By the forces that set off that motion, the phonons' mean energy is 23 meV, and so the Huang–Rhys factor is 60. That makes the band 0.42 eV wide at half its height in the cold, and 0.65 eV at 300 K. The two states' parabolas cross 0.67 eV up, which is the classical barrier to capture without light. Any error in HSE06's gap passes into these energies. This capture is at the level (+3/+2), 2.22 eV above the valence-band top and 3.29 eV below the conduction-band bottom. That isn't among the levels above, since the state at a charge of +2 misses being stable by 0.16 eV where it comes nearest. In that state, with one unpaired electron and 59% of the atoms' spin on one B, it has 3 N at 1.52 to 1.62 Å and 1 B at 1.73 Å.", "HSE06 often makes so wide a gap too narrow, by a few tenths of an eV or, in the widest, by over 2 eV, so levels may lie further from one edge or both than is given, and one just inside the true gap may be missed."]}, "run_times": {"this_property": ["Our DFT code, r²SCAN single point, 2 runs (4 atoms): 3 s (324 k-points) and 7 s (1,350 k-points) on 4 vCPUs.", "Our DFT code, r²SCAN single point with band energies, 4 runs (4 atoms): from 2 s (720 k-points, bands at 4 k-points) to 4 s (324 k-points, bands at 140 k-points) on 4 vCPUs, summing to 12 s.", "Our DFT code, HSE06 single point with band energies (4 atoms, 192 k-points, bands at 6 k-points): 12 s on 16 vCPUs (AMD EPYC).", "Our DFT code, r²SCAN DFPT Γ-point phonons, permittivity and Born charges with their ground state (4 atoms, 324 k-points, 324-point k-mesh for the density and further k-points of its own for the field's response): 8 s on 4 vCPUs (Intel Xeon 6975P-C).", "pydefect, finite-size charge corrections, 27 runs: 2 to 3 s each on 4 vCPUs, summing to 61 s.", "Its runs, timed or not, include those on the perfect crystal, and the semilocal search for the defect's structures."]}}